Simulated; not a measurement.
{"formula": "K2Sb4O11", "space_group": "C2/m", "property": "lattice thermal conductivity", "of": {"temperature_K": 600}, "method": {"name": "the phonons' Boltzmann equation with three-phonon, four-phonon and isotope scattering, and wave-like tunnelling between branches, on forces from r²SCAN", "program": "The DFT code, phono3py 4.13 and FourPhonon 1.3, with our own scripts for the force constants", "known_error": "In our tests near 300 K, some in PBEsol, crystals that were too anharmonic for this method or had imaginary modes came out at 0.3 to 4 times the measured value."}, "notes": ["The crystal is taken as perfectly ordered, and any mixing of its elements on one kind of site, as in a solid solution, would usually lower the conductivity, and greatly if their masses differ widely.", "An element's sites are numbered in the order in which the structure lists them.", "Wavevectors q are in the reciprocal axes of the conventional cell.", "The values leave out spin–orbit coupling.", "The remaining notes are on the crystal's structure and ground state.", "The gap in r²SCAN is typically 20 to 30% too narrow, by our tests."], "caution": "Some of these results are doubtful; see the notes after them.", "values": {"conductivity_W_per_m_K": null}, "structure": {"cell": {"a": 19.522, "b": 7.572, "c": 7.194, "beta": 94.77}, "sites": [["K", "4i", 0.0132, 0, 0.2623], ["K", "4i", 0.2424, 0, 0.0042], ["Sb", "4i", 0.4244, 0, 0.3842], ["Sb", "4i", 0.4282, 0, 0.9033], ["Sb", "8j", 0.1746, 0.2424, 0.4343], ["O", "4g", 0, 0.3282, 0], ["O", "4i", 0.1615, 0, 0.3534], ["O", "4i", 0.3331, 0, 0.4922], ["O", "4i", 0.3821, 0, 0.1346], ["O", "4i", 0.4765, 0, 0.6557], ["O", "8j", 0.0877, 0.2446, 0.5671], ["O", "8j", 0.1297, 0.3037, 0.1878], ["O", "8j", 0.2355, 0.2116, 0.6674]], "relaxed_in": "r²SCAN", "starting_structure": "a calculated one from the Materials Project"}, "ground_state": {"method": "r²SCAN", "program": "dft", "energy_above_hull_meV_per_atom": 0, "magnetic_order": "none"}, "notes_on_the_results": {"notes": ["The conductivity isn't settled, since at 600 K the calculated widths of its phonons are on average 12.2% of their frequencies, and we trust this perturbation theory only up to 8%. Without four-phonon scattering, whose calculated rates are unsure once they are so high, the mean width would be 6.6%. The fitted force constants give no imaginary phonon.", "The solution itself came to 0.79 W/(m K), as a mean over directions. That and the figures below may be far off, and count as no values. In our tests, crystals that were too anharmonic mostly came out at 0.4 to 0.9 times their measured conductivities, but CuI at 4 times. The force constants were fitted to the forces in 70 randomly displaced supercells, with Born charges found by perturbation theory with r²SCAN.", "By direction, the solution came to 0.69 W/(m K) along a, 0.87 along b and 0.79 along c, and its principal values are 0.64, 0.85 and 0.87. The lowest lies 28° from a.", "The heat capacity is 2.44 MJ/(m³ K). In displacements as large as classical thermal motion's, the cubic forces are 20% of the harmonic ones. The strongest bonds set that figure, which says little of a loosely held atom. Over all the modes, most of which carry little heat, the phonons' widths are on average 12.2% of their frequencies, and would be 6.6% without four-phonon scattering. Four-phonon collisions make 24% of the scattering of those that carry the heat.", "Half of the heat is carried by phonons below 234 cm⁻¹, and nine tenths below 614, in a spectrum that reaches 856. Half is carried by free paths of over 0.63 nm, in modes that hold 10% of the heat capacity. Half is carried by phonons that are faster than 1.3 km/s, and half by those that live longer than 0.49 ps. These medians follow whichever modes still carry the heat, so more scattering can raise them.", "By frequency, in steps of 100 cm⁻¹ from zero, the shares of the heat are 20, 25, 17, 17, 4, 5 and 7%, with 5% above 700. By branch, counted from the lowest at each wavevector, the first 6 carry 1, 5, 3, 3, 1 and 1%, and the other 96 together 88%.", "These are the 8 modes with the largest shares of the heat on this mesh of 150 wavevectors, each with its number of equivalent wavevectors, its frequency, speed and lifetime, and their joint share: branch 2 at q = (0, 1/5, 0), ×2, 23 cm⁻¹, 2.6 km/s, 3.1 ps, 1.8%; branch 2 at q = (1/3, 0, 0), ×2, 16 cm⁻¹, 2.8 km/s, 1.6 ps, 0.5%; branch 20 at q = (2/3, 2/5, 2/5), ×4, 119 cm⁻¹, 2.8 km/s, 0.76 ps, 0.5%; branch 97 at q = (1/3, 0, 0), ×2, 755 cm⁻¹, 7.5 km/s, 0.25 ps, 0.5%; branch 3 at q = (0, 1/5, 1/5), ×4, 42 cm⁻¹, 2.3 km/s, 0.67 ps, 0.5%; branch 21 at q = (1, 1/5, −2/5), ×4, 121 cm⁻¹, 2.6 km/s, 0.78 ps, 0.5%; branch 20 at q = (1/3, 2/5, 2/5), ×4, 118 cm⁻¹, 2.8 km/s, 0.64 ps, 0.4%; branch 2 at q = (0, 1/5, 1/5), ×4, 36 cm⁻¹, 2.4 km/s, 0.57 ps, 0.4%. The modes nearest Γ also stand for the longer waves that the mesh misses, so their shares, and those of the lowest frequencies, depend on the mesh. The four-phonon rates are sampled at random, so the lifetime and share of a mode that is scattered mostly that way can be far off.", "It would be 21% higher without four-phonon scattering, the same with one isotope of each element, and the same by relaxation times, which treat every collision as resisting the flow. Tunnelling between modes gives 65% of it, or 0.52 W/(m K), which is left out of the shares of the heat above. In grains of 100 nm, whose walls scatter every phonon, it is 0.79 W/(m K), or 100% as much. That includes 0.52 W/(m K) of tunnelling, which was calculated again with the walls' scattering added to the modes' widths. Of the heat in those grains, tunnelling aside, half is carried below 235 cm⁻¹ and nine tenths below 614, and the lowest three branches carry 8%. With tunnelling, the conductivity within such a grain is 0.69 W/(m K) along a, 0.87 along b and 0.79 along c. Tunnelling isn't calculated again for the mean values without four-phonon scattering and with one isotope of each element, but is held at 0.52 W/(m K).", "By the fitted force constants, the lowest optical mode at Γ is 22 cm⁻¹, moving the atoms mostly along b, with 96% of its kinetic energy on K (96% on K1); and the lowest mode of the waves that double the cell, at the zone-boundary point q = (1, 0, 0), is 20 cm⁻¹, moving the atoms mostly along b, with 89% of its kinetic energy on K (88% on K1). Under 40 cm⁻¹ the fit can be off by tens of cm⁻¹, and can hide a weak instability. A mode can be low because its atoms are heavy, so these shares needn't show which atom is held most loosely.", "At 600 K its phonons are strongly damped. Heat then also shifts their frequencies, which is left out, and can change the value by a third or more.", "A separate calculation of its harmonic spectrum, by frozen waves, found no imaginary mode at its own wavevectors."]}, "run_times": {"this_property": ["Drawing of randomly displaced supercells: 6 s on 4 vCPUs (AMD EPYC).", "r²SCAN single point, 74 runs: from 7 s (170 atoms, 1 k-point) to 83 s (170 atoms, 6 k-points) on 16 vCPUs, summing to 37 min.", "r²SCAN DFPT permittivity and Born charges with their ground state (34 atoms, 36 k-points, further k-points of its own for the field's response): 52 s on 16 vCPUs (Intel Xeon).", "phono3py and FourPhonon, phonon Boltzmann transport with three-phonon scattering and randomly sampled four-phonon processes, after a fit of force constants to given forces (34 atoms, 150 three-phonon q-points): 11 min on 16 vCPUs (AMD EPYC).", "Together these used 13 vCPU-hours."]}}